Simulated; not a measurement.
{"formula": "Rb2KRhF6", "space_group": "I4/m", "property": "orbital make-up of the electronic states", "method": {"name": "r²SCAN, with Löwdin's projections of the states", "program": "our DFT code", "known_error": "In our tests on 61 crystals, our DFT code and VASP agreed within 0.05 eV on a centre and 1 point on a share nine times in ten, but another choice of orbitals often changes a share by 10 to 60% of itself, and typically moves a centre by 0.1 eV, or by 0.3 for an early metal's d and 0.7 for a metal's p."}, "notes": ["Our DFT code projects the states on free atoms' orbitals, made orthogonal by Löwdin's method, and our own script averages over energy, so counts and shares are approximate.", "A shell's centre is the mean energy of the middle 80% of its filled states, over all its element's atoms, and its marks are the means around their 10% and 90% points. Its count includes its share of the bonds, so a formally empty shell has one too.", "What a shell has below the lowest energy that is counted, as in the 2s bands of N, O and F, is left out, so its count can be short.", "Energies are from the valence-band top, and states are counted down to −12 eV, or −17 for Rb 4p and K 3p. A shell may have gaps between its marks, so its centre is a mean and needn't be a level. Weight in a distant band can pull a mark far out, and the centre too.", "The shares of the highest filled and the lowest empty state are means over any states that are degenerate with them. Those within 0.3 eV can differ, since a flatter band nearby can outweigh that state.", "The rest of the states lies in shells that aren't named, such as most elements' outer s, or in no orbital, as between the atoms. Most metals' empty p shells aren't projected on, so their neighbours' counts and shares take in part of that weight.", "These states are calculated without spin–orbit coupling, which would split Rb 4p.", "The remaining notes are on the crystal's structure and ground state.", "In our tests on compounds of Rh, Ir, Pd, Pt or Au with oxygen or a halogen, the gap in r²SCAN was typically 30 to 50% narrower than HSE06's, which may itself be too wide."], "structure": {"cell": {"a": 6.253, "c": 8.983}, "sites": [["Rb", "4d", 0, 0.5, 0.25], ["K", "2a", 0, 0, 0], ["Rh", "2b", 0, 0, 0.5], ["F", "4e", 0, 0, 0.2789], ["F", "8h", 0.2371, 0.3225, 0]], "relaxed_in": "r²SCAN", "starting_structure": "a calculated one from the Alexandria database"}, "values": {"filled_shells": {"Rb 4p": {"electrons_per_atom": 6.0, "centre_eV": -9.8, "lower_mark_eV": -9.9, "upper_mark_eV": -9.7}, "K 3p": {"electrons_per_atom": 6.0, "centre_eV": -12.01, "lower_mark_eV": -12.0, "upper_mark_eV": -11.9}, "Rh 4d": {"electrons_per_atom": 7.1, "centre_eV": -1.77, "lower_mark_eV": -5.7, "upper_mark_eV": 0.0}, "F 2p": {"electrons_per_atom": 5.7, "centre_eV": -4.01, "lower_mark_eV": -5.5, "upper_mark_eV": -2.8}}, "shares_within_0.3_eV_of_the_valence_band_top_percent": {"Rh 4d": 74, "F 2p": 24, "the rest": 2}, "shares_within_0.3_eV_of_the_conduction_band_bottom_percent": {"Rh 4d": 66, "F 2p": 28, "the rest": 6}, "shares_of_the_highest_filled_state_percent": {"Rh 4d": 74, "F 2p": 25, "the rest": 1}, "shares_of_the_lowest_empty_state_percent": {"Rh 4d": 67, "F 2p": 25, "the rest": 9}}, "ground_state": {"method": "r²SCAN", "program": "our DFT code", "energy_above_hull_meV_per_atom": 0, "magnetic_order": "none"}, "notes_on_the_results": {"notes": ["The highest energy at which Rb 4p holds most of the states is −9.68 eV, and the next band begins 3.75 eV above that. The highest energy at which K 3p holds most of the states is −11.98 eV, and the next band begins 2.00 eV above that."]}, "run_times": {"this_property": ["Our DFT code, r²SCAN single point with density of states (10 atoms, 6×6×6 k-mesh, 13×13×13 k-mesh for the density of states): 22 s on 16 vCPUs (Intel Xeon)."]}}